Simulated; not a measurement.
{"formula": "Sr6MnO8", "space_group": "Fm-3m", "property": "electronic permittivity and Born charges", "method": {"name": "HSE06 perturbation theory, with the ions held, on the structure from r²SCAN+U (U = 1.7 eV on Mn), in its magnetic order and averaged over that order's domains", "program": "dft", "known_error": "In our tests of HSE06 on 15 magnetic insulators, beside four in which it gave no value or didn't finish, the electronic permittivity was typically 6% from the measured one, and no crystal's mean error was much over 10%, except in two compounds of Eu, whose values were 20 and 51% too high."}, "notes": ["The indices and the reflectance, at normal incidence, hold well below the gap and above the vibrations, and the polarisability is by Clausius and Mossotti's relation.", "Tensors have x along a and y in the plane of a and b, and a Born tensor is that of the atom at its site's listed position, with a row for each direction of the field. An element's sites are numbered in the structure's order.", "The structure's stability wasn't tested in HSE06.", "The remaining notes are on the crystal's structure and ground state.", "In our tests on oxides, the gap in r²SCAN with a U missed measured ones by 0.5 eV on average, and was about as often too wide as too narrow.", "r²SCAN+U can choose the wrong magnetic order, or give one to a crystal that really has none."], "values": {"electronic_permittivity": 3.55, "refractive_index": 1.88, "principal_refractive_indices": [1.883, 1.883, 1.883], "birefringence": 0.0, "reflectance_below_the_gap": 0.094, "electronic_polarisability_Å3_per_formula_unit": 27.4, "electronic_permittivity_tensor": [[3.55, 0, 0], [0, 3.55, 0], [0, 0, 3.55]], "born_charges_e": [{"site": "Sr", "mean": 2.44, "tensor": [[2.52, 0, 0], [0, 2.4, 1.07], [0, 1.07, 2.4]]}, {"site": "Mn", "mean": 3.29}, {"site": "O1", "mean": -2.37}, {"site": "O2", "mean": -2.2, "tensor": [[-2.89, 0, 0], [0, -1.85, 0], [0, 0, -1.85]]}]}, "structure": {"cell": {"a": 9.996}, "sites": [["Sr", "24d", 0, 0.25, 0.25], ["Mn", "4a", 0, 0, 0], ["O", "8c", 0.25, 0.25, 0.25], ["O", "24e", 0.201, 0, 0]], "relaxed_in": "r²SCAN+U (U = 1.7 eV on Mn)", "starting_structure": "a guess, made by putting other elements into another crystal's structure, and relaxing or resizing it with learned potentials"}, "ground_state": {"method": "r²SCAN+U", "program": "dft", "energy_above_hull_meV_per_atom": 98, "magnetic_order": "antiferromagnetic"}, "notes_on_the_results": {"notes": ["The remaining notes are on the crystal's structure and ground state.", "The spins lie 7.1 Å or more apart and hardly couple, so they would be paramagnetic at all but the lowest temperatures."]}, "run_times": {"this_property": ["HSE06 single point (30 atoms, 8 k-points, spin-polarised): 37 s on 16 vCPUs (Intel Xeon).", "HSE06 DFPT permittivity and Born charges with their ground state (30 atoms, 8 k-points, spin-polarised): 12 min on 32 vCPUs (Intel Xeon).", "Together these used 6.4 vCPU-hours."]}}